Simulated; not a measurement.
{"formula": "Eu4B4O11F2", "space_group": "C2/c", "property": "effective masses", "method": {"name": "r²SCAN without spin–orbit coupling or phonons, as the bare bands' conductivity masses, averaged over each edge's carriers at 300 K", "program": "The DFT code and BoltzTraP2 26.3.1"}, "notes": ["A carrier's mass is the harmonic mean over directions.", "The distance to the next band is the least at one k-point, among the states within 0.1 eV of the edge.", "A density-of-states mass is that of one band with both spins which would hold as many carriers.", "Spin–orbit coupling on its heavy atoms can change the masses markedly.", "The moments are held in their order, which a real crystal may have lost at 300 K. Another order, even of nearly the same energy, can halve or double a heavy mass.", "Values are capped at 50 mₑ. A heavier mass is only rough, and the interpolation's noise can make it far too light.", "Coordinates of k are in the reciprocal axes of the conventional cell.", "The remaining notes are on the crystal's structure and ground state.", "r²SCAN puts Eu's filled 4f levels too high, which narrows the gap of a compound of divalent Eu or closes it, and its volume can be 5% too small. It also binds trivalent Eu too weakly, by about 0.6 eV for each Eu atom beyond its usual error, in our test against measurement.", "Beside the open 4f shell of trivalent Ce, Eu or Yb, the gap in r²SCAN usually opens at the 4f levels, and was 4 to 8 times too narrow in our tests on five oxides.", "r²SCAN can choose the wrong magnetic order, or give one to a crystal that really has none."], "caution": "Some of these results are doubtful; see the notes after them.", "values": {"electron_mass_mₑ": "over 50", "electron_masses_by_direction_mₑ": {"along b": "over 50", "at 17° from [101]": "over 50", "at 17° from [10−1]": "over 50"}, "electron_density_of_states_mass_mₑ": 21, "effective_density_of_conduction_states_at_300_K_per_cm3": 2.5e+21, "conduction_bottom_at": "near k = (0, 0.38, 0)", "distance_to_the_next_conduction_band_of_its_spin_eV": 0.0, "distance_to_the_conduction_bottom_of_the_other_spin_eV": 3.95, "hole_mass_mₑ": 7.6, "hole_masses_by_direction_mₑ": {"along c": 4.1, "along b": 11, "along a": 18}, "hole_density_of_states_mass_mₑ": 5.5, "effective_density_of_valence_states_at_300_K_per_cm3": 3.3e+20, "valence_top_at": "near k = (0, 0.52, 0)", "distance_to_the_next_valence_band_of_its_spin_eV": 0.0, "distance_to_the_valence_top_of_the_other_spin_eV": 0.42}, "structure": {"cell": {"a": 13.719, "b": 4.688, "c": 13.702, "beta": 90.84}, "sites": [["Eu", "8f", 0.0611, 0.0134, 0.3707], ["Eu", "8f", 0.22, 0.0125, 0.1285], ["B", "8f", 0.0929, 0.4656, 0.2139], ["B", "8f", 0.0947, 0.4558, 0.5254], ["O", "4e", 0, 0.3412, 0.25], ["O", "8f", 0.0771, 0.1707, 0.537], ["O", "8f", 0.0895, 0.3655, 0.1062], ["O", "8f", 0.1015, 0.2358, 0.7268], ["O", "8f", 0.1136, 0.4435, 0.9346], ["O", "8f", 0.1721, 0.2996, 0.2575], ["F", "8f", 0.2301, 0.0224, 0.4282]], "relaxed_in": "r²SCAN", "starting_structure": "a calculated one from the Materials Project"}, "ground_state": {"method": "r²SCAN", "program": "dft", "energy_above_hull_meV_per_atom": 22, "magnetic_order": "ferromagnetic"}, "notes_on_the_results": {"notes": ["The conduction band comes within 0.02 eV of its bottom at a point near k = (0, 0.52, 0) too.", "Electrons, whose edge lies at a point near k = (0, 0.38, 0): 97 mₑ along b, 120 at 17° from [101] and 160 at 17° from [10−1], with a harmonic mean of 120. Their band comes within 0.02 eV of that edge at a point near k = (0, 0.52, 0), where the gap counts as direct. Their density-of-states mass, that of one band with both spins which would hold as many carriers as all their valleys do, is 21.3 mₑ. At the edge's own wavevector, the next band of its spin lies 0.03 eV higher. Among the states within 0.1 eV of the edge, that vertical distance falls to zero. The other spin's edge lies about 3.95 eV higher.", "HSE06 puts the conduction bottom at zone-boundary point k = (0.5, 0.5, −0.5), so the electrons' masses may differ from these.", "HSE06 puts the valence top at zone-boundary point k = (1, 0, 0), so the holes' masses may differ from these.", "The gap of these bands, 0.31 eV, is well under HSE06's, 2.82, so their edges may be other states than the real ones, or have other shapes.", "A check of the slopes at some points suggests that the interpolation makes the electrons about 12% too heavy.", "The remaining notes are on the crystal's structure and ground state.", "Its Eu has a moment of about 6 μB, which marks it as trivalent, or nearly so. The real trivalent ion has no moment in its ground state, since its orbital moment, which is left out here, cancels its spin. r²SCAN also puts its one empty majority-spin 4f level at or just above the Fermi level, which closes any real gap or makes it far too narrow."], "on_the_method": {"known_error": "We have no test on magnets or on bands as narrow as its electrons' and holes', whose masses depend strongly on the functional, and whose real carriers often hop as small polarons."}}, "run_times": {"this_property": ["r²SCAN single point with band energies, 9 runs (42 atoms, 80 k-points, spin-polarised): from 34 s (bands at 1 k-point) to 4.4 min (bands at 160 k-points) on 16 vCPUs, summing to 18 min.", "BoltzTraP2, band interpolation and Boltzmann transport (42 atoms, 24 bands, 370 irreducible k-points): 8 s on 4 vCPUs (AMD EPYC).", "Together these used 4.7 vCPU-hours."]}}